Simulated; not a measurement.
{"formula": "Hf2FeAl", "space_group": "P4/mmm", "property": "altermagnetism and spin splitting", "method": {"name": "r²SCAN", "program": "dft", "known_error": "Its classing of a given order agreed with a second analysis for all 137 antiferromagnets in our tests, so it is as sure as the calculated order and structure."}, "notes": ["The values leave out spin–orbit coupling.", "The remaining notes are on the crystal's structure and ground state.", "r²SCAN puts the magnetic metals Cr, Fe and Co too low in energy beside many of their compounds, so one that has been made can seem unstable, most of all where that element is among its competing phases.", "r²SCAN can give a metal moments that are too large, or that the real one lacks, and can choose the wrong order."], "values": {"is_altermagnet": false, "largest_spin_moment_within_a_sphere_μB": 1.8}, "structure": {"cell": {"a": 3.255, "c": 6.547}, "sites": [["Hf", "2g", 0, 0, 0.229], ["Fe", "1c", 0.5, 0.5, 0], ["Al", "1d", 0.5, 0.5, 0.5]], "relaxed_in": "r²SCAN", "starting_structure": "a calculated one from the Alexandria database"}, "ground_state": {"method": "r²SCAN", "program": "dft", "energy_above_hull_meV_per_atom": 88, "magnetic_order": "antiferromagnetic"}, "notes_on_the_results": {"notes": ["In the calculated order, spins are parallel out to 6.51 Å, and opposed in all of the Fe–Fe pairs at 6.55 Å and in none at 7.28 Å. The real crystal's pattern can be another.", "It isn't an altermagnet, since a translation takes one spin's atoms to the other's, which makes the two spins' bands the same at every k-point. None of the orders that were searched is one."]}}